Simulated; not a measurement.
{"formula": "Ge2WF8", "space_group": "P-1", "property": "electric field gradients and quadrupole couplings", "method": {"name": "r²SCAN+U+rVV10 (U = 3 eV on W)", "program": "dft", "known_error": "In our tests on 74 crystals, none a known magnet or with a U, 83 quadrupole couplings lay typically 10% from the measured ones, but small ones can be far off, and in four salts with nearly degenerate d orbitals Fe's Mössbauer splittings were mostly 1.6 to 3 times too large."}, "notes": ["The gradients are for atoms at rest. Vzz is the tensor's principal value of largest size. A coupling is the size of eQVzz/h, for the isotope's tabulated quadrupole moment Q (Stone, IAEA, INDC(NDS)-0833, 2021). A site's number counts its element's sites in the structure's order.", "Spin–orbit coupling is left out, which can move the gradients at and beside W. In our tests it moved some heavy elements' by next to nothing, and Bi's in Bi₂Se₃ by over half.", "We haven't compared a gradient at W with measurement, so the known error doesn't cover it.", "The gradients are those of the magnetic state, whose order, uneven filling of the orbitals or slight distortion can give a site a gradient or an asymmetry that the structure's symmetry forbids. Where it makes a site's atoms differ, the largest is given. An NQR line leaves out the hyperfine field of that order, which would split it.", "The remaining notes are on the crystal's structure and ground state.", "The magnetic orders were compared without spin–orbit coupling, which is strong on W, and can change which is lowest.", "r²SCAN+U+rVV10 can choose the wrong magnetic order, or give one to a crystal that really has none.", "With a U, an order of the d orbitals can distort a crystal far more than it really does."], "caution": "Some of these results are doubtful; see the notes after them.", "values": {"sites": {"Ge": {"Vzz_1e21_V_per_m2": -16.9, "asymmetry": 0.4, "Vzz_axis": "at 30° to its shortest bond (to F)", "isotope": "73Ge", "quadrupole_coupling_size_MHz": 80.1, "highest_NQR_line_MHz": 13.2}, "W": {"Vzz_1e21_V_per_m2": 19.3, "asymmetry": 0.69}, "F1": {"Vzz_1e21_V_per_m2": 13.3, "asymmetry": 0.36}, "F2": {"Vzz_1e21_V_per_m2": 8.93, "asymmetry": 0.61}, "F3": {"Vzz_1e21_V_per_m2": 9.8, "asymmetry": 0.55}, "F4": {"Vzz_1e21_V_per_m2": 7.18, "asymmetry": 0.92}}}, "structure": {"cell": {"a": 4.687, "b": 5.586, "c": 7.011, "alpha": 107.67, "beta": 103.78, "gamma": 100.91}, "sites": [["Ge", "2i", 0.1662, 0.6741, 0.3876], ["W", "1a", 0, 0, 0], ["F", "2i", 0.0533, 0.634, 0.8652], ["F", "2i", 0.1185, 0.1458, 0.7975], ["F", "2i", 0.1784, 0.3698, 0.522], ["F", "2i", 0.413, 0.1309, 0.1877]], "relaxed_in": "r²SCAN+U+rVV10 (U = 3 eV on W)", "starting_structure": "a calculated one from the Alexandria database"}, "ground_state": {"method": "r²SCAN+U+rVV10", "program": "dft", "energy_above_hull_meV_per_atom": 37, "magnetic_order": "antiferromagnetic", "kind_of_order_is_decided_in_this_method": false}, "notes_on_the_results": {"notes": ["By Löwdin's projections, Ge's p orbital along the axis of Vzz holds 0.55 electrons, and the two across it 0.31 each on average. These counts move charge from anions to cations, so they compare only between sites with like neighbours, and to about 0.03 electron. In our tests such counts followed large changes of a gradient, but not always those of about 10%.", "Where the asymmetry is near 1, Vzz's sign and axis say little.", "The remaining notes are on the crystal's structure and ground state.", "The crystal's relaxation began in space group C2/m with 11 atoms in the primitive cell, and didn't keep that symmetry.", "The magnetic order is undecided, since the lowest states are too close to rank with confidence.", "The gap depends on the order: in r²SCAN+U+rVV10 and on the same k-points, another state, with a net moment of 2.0 μB per formula unit, has a gap that is 0.14 eV narrower.", "The electrons with a U may settle in several states, and this is the lowest that a search found in this cell.", "The gap in r²SCAN+U+rVV10 may be too narrow, but a U on Mo or W can also open a gap in a crystal that is really a metal."]}, "run_times": {"this_property": ["r²SCAN+U+rVV10 single point with electric field gradients (22 atoms, 120 k-points, spin-polarised): 30 s on 16 vCPUs (AMD EPYC).", "r²SCAN+U+rVV10 single point (22 atoms, 120 k-points, spin-polarised): 52 s on 16 vCPUs (AMD EPYC).", "Together these used 22 vCPU-minutes."]}}